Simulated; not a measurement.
{"series": "Al(CH3CH(CH2)CH3)(Me-amd)* → Al(CH3CH(CH2)CH3)* + Me-amd* (CH3CH(CH2)CH3 is isobutyl, C4H9) (Me-amd is N,N'-dimethylacetamidinate, C4H9N2), on the clean faces of conductors", "what_changes": "the face", "about": "These values are gathered from the members' own records, and the series may have further members that aren't given here. A pair of members is compared in the methods that have both. The methods disagree on it if two put it in opposite orders, each by more than any stated margin, and it's otherwise too close to tell if one is within that margin. Signs are counted likewise. A percentage is null where the mean size is within the margin. Agreement between methods doesn't show that they're right.", "quantities": [{"quantity": "the reaction's energy, in eV", "methods_and_checks": ["Plane-wave PAW DFT. rev-vdW-DF2 made the structures and vibrations, from starts that learned potentials proposed, and r²SCAN+rVV10, optB88-vdW and RPBE are single points on those structures. optB88-vdW is close kin to rev-vdW-DF2, so their agreement shows little, and RPBE has no dispersion, so it binds large fragments too weakly. A star marks what is adsorbed. Each fragment is alone in its cell on a clean face, where a film that grows is crowded and rough. Energies are electronic, with no zero-point energy unless they say so. Against 9 binding energies of H, O and small molecules on Ru, Rh and Ir, derived from measurements, the mean absolute error was 0.33 eV (29% of the mean size) in rev-vdW-DF2, 0.49 (43%) in r²SCAN+rVV10, 0.33 (29%) in optB88-vdW and 0.29 (25%) in RPBE. In rev-vdW-DF2, all of them were too strong. RPBE's error is mostly that of NH₃ and two alkanes, which it binds too weakly or not at all. In rev-vdW-DF2, 7 differences between them of over 0.2 eV (0.61 on average) were 25% off, and 100% had the right sign. So rev-vdW-DF2 missed our pass mark (0.2 eV and 25%, with differences under 50% off and 85% right in sign). Trends between faces are barely tested. No measured case had a halogen, a precursor or a large ligand, or was on Mo or a compound. In all 26 whole reactions that were checked against tabulated enthalpies (of metal halides, carbonyls and RuO₄), all four methods put the way from the gaseous precursor to the film too far uphill, by a mean 1.6 to 1.9 eV a molecule (47% to 57% of the mean size). Their spread doesn't show this error, and how it's shared among the steps is unknown."], "members": [{"member": "Al₃Sc(111)", "rev-vdW-DF2": 0.06, "r²SCAN+rVV10": -0.02, "optB88-vdW": 0.07, "RPBE": 0.44}, {"member": "CoAl(110)", "rev-vdW-DF2": -0.13, "r²SCAN+rVV10": -0.24, "optB88-vdW": -0.01, "RPBE": -0.19}, {"member": "IrAl(110)", "rev-vdW-DF2": 0.1, "r²SCAN+rVV10": -0.02, "optB88-vdW": 0.3, "RPBE": -0.13}, {"member": "NiAl(100)", "rev-vdW-DF2": -0.15, "r²SCAN+rVV10": -0.04, "optB88-vdW": -0.19, "RPBE": -0.51}, {"member": "NiAl(110)", "rev-vdW-DF2": 0.5, "r²SCAN+rVV10": 0.46, "optB88-vdW": 0.53, "RPBE": 0.34}, {"member": "Ni₂Al₃(10-11)", "rev-vdW-DF2": 0.01, "r²SCAN+rVV10": -0.03, "optB88-vdW": 0.08, "RPBE": -0.54}, {"member": "RhAl(110)", "rev-vdW-DF2": 0.27, "r²SCAN+rVV10": 0.23, "optB88-vdW": 0.37, "RPBE": 0.07}, {"member": "RuAl(100)", "rev-vdW-DF2": 0.47, "r²SCAN+rVV10": 0.42, "optB88-vdW": 0.63, "RPBE": 0.09}, {"member": "RuAl(110)", "rev-vdW-DF2": 0.08, "r²SCAN+rVV10": 0.13, "optB88-vdW": 0.17, "RPBE": -0.24}, {"member": "η₂-CuAl(001)", "rev-vdW-DF2": 0.47, "r²SCAN+rVV10": 0.63, "optB88-vdW": 0.5, "RPBE": -0.12}, {"member": "θ-CuAl₂(001)", "rev-vdW-DF2": 0.23, "r²SCAN+rVV10": 0.37, "optB88-vdW": 0.25, "RPBE": -0.44}, {"member": "θ-CuAl₂(101)", "rev-vdW-DF2": 0.27, "r²SCAN+rVV10": 0.35, "optB88-vdW": 0.36, "RPBE": 0.06}]}, {"quantity": "the barrier, as the rise from the reactants to the highest of them, the top and the products, in eV"}]}